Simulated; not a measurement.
{"formula": "Sc3Co5B2", "space_group": "P4/mbm", "property": "a calculation that gave no result", "of": {"calculation": "magnetocrystalline anisotropy", "settings": {"functional": "r2SCAN", "self-consistent": false}}, "method": {"name": "magnetocrystalline anisotropy, for the crystal as relaxed in r²SCAN", "program": "dft"}, "notes": ["The remaining notes are on the crystal's structure and ground state.", "r²SCAN puts the magnetic metals Cr, Fe and Co too low in energy beside many of their compounds, so one that has been made can seem unstable, most of all where that element is among its competing phases.", "r²SCAN can give a metal moments that are too large, or that the real one lacks, and can choose the wrong order."], "structure": {"cell": {"a": 8.935, "c": 2.969}, "sites": [["Sc", "2a", 0, 0, 0], ["Sc", "4g", 0.1756, 0.6756, 0], ["Co", "2c", 0, 0.5, 0.5], ["Co", "8j", 0.07, 0.231, 0.5], ["B", "4g", 0.3812, 0.8812, 0]], "relaxed_in": "r²SCAN", "starting_structure": "a calculated one from the Alexandria database"}, "ground_state": {"method": "r²SCAN", "program": "dft", "energy_above_hull_meV_per_atom": 31, "magnetic_order": "ferrimagnetic", "kind_of_order_is_decided_in_this_method": false}, "notes_on_the_results": {"notes": ["The anisotropy is not settled, since the spins' response to spin–orbit coupling comes out unstable. An unstable response may be the method's fault, or the calculated collinear order may be no minimum."]}, "run_times": {"this_calculation": ["r²SCAN single point with force-theorem magnetic anisotropy, stopped by an error, 3 runs (20 atoms, 162 k-points, spin-polarised): 64 s to 2.4 min each on 16 vCPUs, summing to 4.9 min."]}}